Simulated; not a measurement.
{"formula": "BaCaAgBi", "space_group": "F-43m", "property": "refractive index and optical absorption", "method": {"name": "r²SCAN+rVV10 by independent particles, moved to HSE06's gap, without excitons, local fields, phonons or spin–orbit coupling", "program": "dft", "known_error": "In our tests on 54 crystals with direct gaps over 1.2 eV, it missed the refractive index measured below the gap by 3% on average, while Abbe numbers were about a quarter too high, and absorption near the edge was often only half the measured."}, "notes": ["The onsets share the error of HSE06's gap. In our tests on 80 compounds of Cu or Ag, HSE06 missed the measured gap by 0.35 eV on average, and was usually too narrow.", "Coordinates of k are in the reciprocal axes of the conventional cell.", "The remaining notes are on the crystal's structure and ground state.", "The ground state's two gaps alone don't show whether spin–orbit coupling has inverted the bands."], "caution": "Some of these results are doubtful; see the notes after them.", "structure": {"cell": {"a": 8.002}, "sites": [["Ba", "4a", 0, 0, 0], ["Ca", "4b", 0.5, 0.5, 0.5], ["Ag", "4c", 0.25, 0.25, 0.25], ["Bi", "4d", 0.75, 0.75, 0.75]], "relaxed_in": "r²SCAN+rVV10", "starting_structure": "a calculated one from the Alexandria database"}, "values": {"refractive_index_at_long_wavelengths": 6.34, "electronic_permittivity": 40.1, "refractive_index_at_589_nm": 3.15, "abbe_number": null, "onset_of_direct_absorption_at_1_per_μm_eV": 0.61, "onset_above_band_gap_eV": 0.43, "onset_of_direct_absorption_at_10_per_μm_eV": 0.62, "direct_absorption_at_589_nm_per_μm": 26, "efficiency_of_an_ideal_solar_cell_0.5_μm_thick_by_direct_absorption_percent": 0.9}, "ground_state": {"method": "r²SCAN+rVV10", "program": "dft", "energy_above_hull_meV_per_atom": 130, "magnetic_order": "none"}, "notes_on_the_results": {"notes": ["Every transition is moved down by 0.03 eV, which makes the least direct gap 0.61 eV, as in HSE06. The band gap in HSE06 is 0.18 eV, and without phonons nothing is absorbed between the two.", "The transition across r²SCAN+rVV10's least direct gap, at a point near k = (0.52, 0.47, 0.47), is allowed: its Kane energy 2|p|²/m is 1.35 eV, as a mean over polarisations. Another strong transition lies only 0.09 eV higher, and isn't counted.", "Up to 8 eV, the mean ε₂, smoothed by 0.1 eV, has peaks of 83 at 0.7 eV, 18 at 2.5 eV and 6.5 at 5.2 eV.", "Light of 589 nm lies above the direct gap, so the index there is the real part of a complex one, which we haven't tested and which can change fast with the wavelength. The index rises by 0.4868 from 656 to 486 nm, for an Abbe number of 4.5, which doesn't count, since the crystal absorbs at or near those wavelengths.", "Sunlight (AM1.5G) offers 69.0 mA/cm² above the band gap of 0.18 eV, of which a film 500 nm thick on a mirror, with no reflection at its front, absorbs 61.9 by direct transitions. With only the radiative loss of a perfect absorber with that gap, a film's efficiency would be 0.9%.", "Spin–orbit coupling, which is left out, narrows the least direct gap by 0.13 eV, and may move the onsets by as much. A solar cell's efficiency could be far from this one.", "Spin–orbit coupling may invert these bands, which would make this spectrum's edge false.", "The remaining notes are on the crystal's structure and ground state.", "In r²SCAN+rVV10, a gap as narrow as this crystal's is often half the real one, or less."]}, "run_times": {"this_property": ["HSE06 single point with band energies, 4 runs (4 atoms, 5×5×5 k-mesh): from 16 s (bands at 11 k-points) to 20 s (bands at 10 k-points) on 16 vCPUs (AMD EPYC), summing to 75 s.", "r²SCAN+rVV10 single point with independent-particle optics (4 atoms, 7×7×7 k-mesh, 60 bands, k·p interpolation between the k-points): 23 s on 4 vCPUs (AMD EPYC).", "r²SCAN+rVV10 single point with independent-particle optics (4 atoms, 7×7×7 k-mesh, 1 k-point for the optics, 18 empty bands): 12 s on 4 vCPUs (AMD EPYC).", "Together these used 22 vCPU-minutes."]}}